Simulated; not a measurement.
{"formula": "C17H18Br2N2O", "space_group": "C2/c", "property": "spin–orbit splittings at the band edges", "method": {"name": "r²SCAN with spin–orbit coupling", "program": "dft", "known_error": "In our tests on 11 semiconductors with no atom heavier than tellurium, r²SCAN's split-off energies were typically 5% under the measured ones (in Carrier and Wei, arXiv:cond-mat/0403409), while its gaps are usually too narrow, and its spin splittings have had only one test against measurement (Sakano et al., arXiv:1205.3005)."}, "notes": ["The bands, and so the gap, were made self-consistent with spin–orbit coupling, with no atom moved.", "The crystal has an inversion, which with time reversal keeps every level twofold, so no band's spins are split.", "Coordinates of k are in the reciprocal axes of the conventional cell.", "The remaining notes are on the crystal's structure and ground state.", "In a crystal of molecules, the gap in r²SCAN+rVV10 was typically 35 to 45% narrower than by G₀W₀ in our tests."], "structure": {"cell": {"a": 18.225, "b": 8.044, "c": 13.8, "beta": 129.15}, "sites": [["C", "4e", 0, 0.2302, 0.25], ["C", "8f", 0.0472, 0.3195, 0.2092], ["C", "8f", 0.0584, 0.231, 0.1318], ["C", "8f", 0.0813, 0.4825, 0.241], ["C", "8f", 0.0978, 0.3032, 0.0839], ["C", "8f", 0.1249, 0.4478, 0.6973], ["C", "8f", 0.1345, 0.467, 0.1165], ["C", "8f", 0.1828, 0.2777, 0.5758], ["C", "8f", 0.2507, 0.0381, 0.9219], ["H", "8f", 0.0309, 0.1054, 0.1053], ["H", "8f", 0.0771, 0.4459, 0.8038], ["H", "8f", 0.121, 0.2194, 0.5566], ["H", "8f", 0.1528, 0.3229, 0.7262], ["H", "8f", 0.1816, -0.01, 0.8408], ["H", "8f", 0.1871, 0.2372, 0.504], ["H", "8f", 0.2467, 0.2348, 0.6667], ["H", "8f", 0.2584, -0.0136, 0.5057], ["H", "8f", 0.2483, 0.3283, 0.088], ["O", "4e", 0, 0.0764, 0.25], ["N", "8f", 0.1732, 0.4572, 0.5684], ["Br", "8f", 0.0856, 0.1779, 0.9571]], "relaxed_in": "r²SCAN+rVV10", "starting_structure": "a measured one from the Crystallography Open Database"}, "values": {"r²SCAN_gap_without_the_coupling_eV": 2.18, "r²SCAN_gap_with_the_coupling_eV": 2.18, "valence_top_at": "near k = (0.33, 0, −0.5)", "conduction_bottom_at": "Γ", "valence_spin_splitting_meV": 0, "valence_spin_splitting_coefficient_α_eV_Å": 0, "conduction_spin_splitting_meV": 0, "conduction_spin_splitting_coefficient_α_eV_Å": 0}, "ground_state": {"method": "r²SCAN+rVV10", "program": "dft", "energy_above_hull_meV_per_atom": 261, "magnetic_order": "none"}, "notes_on_the_results": {"notes": ["Without the coupling, neither edge is a threefold level that lies clear of the other bands, so no split-off energy is given.", "The remaining notes are on the crystal's structure and ground state.", "Its volume ends 8% smaller than in the measured structure from which it began. The calculation leaves out thermal and zero-point expansion."]}, "run_times": {"this_property": ["r²SCAN single point, 2 runs (80 atoms): 30 s (18 k-points) and 32 s (48 k-points) on 16 vCPUs (Intel Xeon).", "r²SCAN single point with band energies, 2 runs (80 atoms, 18 k-points): 37 s (bands at 40 k-points) and 39 s (bands at 51 k-points) on 16 vCPUs (Intel Xeon).", "r²SCAN+SOC single point with band energies (80 atoms, 18 k-points, with a search for the band edges over many further k-points): 40 s on 16 vCPUs (Intel Xeon).", "Together these used 47 vCPU-minutes."]}}